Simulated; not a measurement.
{"fragment": "Br2", "formula": "Br2", "face": "C49-TiSi₂(021)", "about": "Part of a network of reactions for the thermal atomic layer deposition of TiSi2 on itself. The slab was cut from the crystal at rev-vdW-DF2's lattice (a = 3.537, b = 13.585, c = 3.572 Å), and is 8.6 Å thick, with its lowest 56% of atoms held and Si outermost. In rev-vdW-DF2 it had the lowest surface energy, by only 0.1%, of 34 endings of 9 low-index faces that aren't polar, each in its smallest cell, at chemical potentials midway between those of the film's equilibria with its two neighbouring solids. In rev-vdW-DF2's tests of this slab with Cl, CO and an adatom, a finer k-mesh than the energies' moved an energy of adsorption by up to 0.010 eV (0.7%), a wider cell (where the site was the same) by 0.01 eV (0.8%), and more held layers by 0.04 eV (3.3%), where the percentages are of those energies' mean size. By rev-vdW-DF2's static energies this ending would take up more Si even at the film's Si-poor limit, so a lone fragment here binds to a face that would probably be partly covered. The solid TiSi2 of a cycle's reactions is the usual form, against which this one's static energy is -0.015 eV an atom in rev-vdW-DF2. The film is taken to be this form of the crystal, though it may grow in another, or be amorphous.", "method": "Plane-wave PAW DFT. rev-vdW-DF2 made the structures and vibrations, from starts that learned potentials proposed, and r²SCAN+rVV10, optB88-vdW and RPBE are single points on those structures. optB88-vdW is close kin to rev-vdW-DF2, so their agreement shows little, and RPBE has no dispersion, so it binds large fragments too weakly. A star marks what is adsorbed. Each fragment is alone in its cell on a clean face, where a film that grows is crowded and rough. Energies are electronic, with no zero-point energy unless they say so. The slab is Ti30Si60, with its lowest 50 atoms held, in a cell of 1.36 nm² by 22.5 Å, with a dipole correction. Its k-mesh is 2×2 shifted for structures and 3×3 for energies, which are extrapolated from a Gaussian smearing of 0.2 eV. Each energy had a search for lower electronic states. rev-vdW-DF2's also tested for a magnet, and the other methods have spin only where it found one. Free molecules and solids were relaxed in rev-vdW-DF2 too, in cells and meshes of their own, and each method has one cutoff for them and the slab. Atoms count as bonded within 1.22 times the sum of their covalent radii plus 0.1 Å, and hollows of different stacking aren't told apart. Wavenumbers are with the slab held still, so by the reduced mass the stretch of a bond to one of its atoms is too low, by up to about half where that atom is much the lighter.", "search": "The learned potential PET-MAD relaxed 40 starts, which were made by docking it at random sites. Another learned potential relaxed 48 more starts. DFT relaxed 2 of the proposed structures.", "known_errors": ["Against 9 binding energies of H, O and small molecules on Ru, Rh and Ir, derived from measurements, the mean absolute error was 0.33 eV (29% of the mean size) in rev-vdW-DF2, 0.49 (43%) in r²SCAN+rVV10, 0.33 (29%) in optB88-vdW and 0.29 (25%) in RPBE. In rev-vdW-DF2, all of them were too strong. RPBE's error is mostly that of NH₃ and two alkanes, which it binds too weakly or not at all. In rev-vdW-DF2, 7 differences between them of over 0.2 eV (0.61 on average) were 25% off, and 100% had the right sign. So rev-vdW-DF2 missed our pass mark (0.2 eV and 25%, with differences under 50% off and 85% right in sign). Trends between faces are barely tested. No measured case had a halogen, a precursor or a large ligand, or was on Mo or a compound.", "A random 75 early fragments were searched again, about three times as hard and from another seed. In rev-vdW-DF2 that found a state over 0.1 eV lower (3% of a mean formation energy) in 6 of them, by at most 0.8 eV. The larger ones among them had had about 50 to 65 starts on PET-MAD, where later ones have 112."], "first_starts_that_became_something_else_on_PET-MAD": {"2 Br*": 40}, "outcome": "No minimum was found in which it stays whole. In rev-vdW-DF2 the lowest of its starts relaxed to 2 Br*.", "run_times": ["a search for a fragment's poses with the learned potential PET-MAD (92 atoms): 185 s on 16 vCPUs (AMD EPYC).", "relaxations with a learned potential, and not DFT (92 atoms): 8 s on one shared H100.", "rev-vdW-DF2 relaxation of a slab, 3 runs (90 to 92 atoms): 52 to 73 s each on 16 vCPUs (AMD EPYC, Intel Xeon).", "rev-vdW-DF2 single point on a slab, with a search for lower electronic states, 2 runs (90 atoms): 19 to 250 s each on 16 vCPUs (AMD EPYC).", "r²SCAN+rVV10 single point on a slab, with a search for lower electronic states (90 atoms): 239 s on 16 vCPUs (Intel Xeon).", "optB88-vdW single point on a slab, with a search for lower electronic states (90 atoms): 46 s on 16 vCPUs (AMD EPYC).", "RPBE single point on a slab, with a search for lower electronic states (90 atoms): 59 s on 16 vCPUs (Intel Xeon)."]}